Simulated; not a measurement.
{"formula": "La2O3", "space_group": "P-3m1", "property": "a dopant's or impurity's charge states, levels and formation energy", "of": {"defect": "Sb on La's site"}, "series": ["Guests on La's site in La2O3 (P-3m1)", "Sb on La's site in different crystals"], "results": {"r²SCAN": {"method": {"name": "r²SCAN supercell at one k-point, searched from several starting structures in PBEsol, with more supplied afterwards, corrected for its size, and set against HSE06's band edges, with the energies of the states that are stable or nearly so from a larger supercell of 120 atoms", "program": "VASP 6.6.1 for the supercells and the alignment of the band edges, and our DFT code for the host's permittivities, gap in HSE06 and competing phases, with our own scripts for the search, the relaxations and the size correction", "known_error": "As it's run here, against 16 measured levels of s and p elements on a site (12 in Si or Ge), this method was 0.09 eV off on average, or 7% of the gap (34% at worst), where guessing mid-gap is 31% off. That passed our mark. It gave no value for 2 more. The tests of the method as it's run here weren't blind: the calculation, and our rules for which values count, were refined after results on those cases had been seen, though nothing was fitted to them. Formation energies were checked only for 8 interstitial 3d metals in Si, and were 0.43 eV (16%) from measured ones on average, and mostly too low.", "formation_energies": "They are VASP's, all lowered by 0.01 eV, which is our DFT code's difference from it on single points at a charge of 0, each with its own elements. That is because VASP's PAW files here are lighter."}, "values": {"host_band_gap_in_HSE06_eV": 5.28, "stable_charges": [2, 0, -2], "further_charges_may_be_stable": true, "transition_levels": [{"charges": "+2/0", "above_valence_band_eV": 2.38, "below_conduction_band_eV": 2.9}, {"charges": "0/-2", "above_valence_band_eV": 4.05, "below_conduction_band_eV": 1.24}], "formation_energy_with_fermi_level_at_valence_band_top_eV": {"+2": -3.73, "+1": -0.79, "0": 1.03, "-1": 5.6, "-2": 9.13}, "formation_energy_with_fermi_level_in_mid_gap_eV": 1.03, "growth_for_these_energies": {"favours_the_defect": "most", "chemical_potentials_from_elements_at_0_K_eV": {"Sb": 0.0, "La": -4.91}, "in_equilibrium_with": ["elemental Sb", "solid La₃SbO₇ from the Materials Project"]}}, "bader_charges": {"method": "Bader's partition of r²SCAN's density in our DFT code, on VASP's structures and spins, in units of e. They are usually much smaller than formal charges.", "by_the_cell's_charge": {"+2": {"guest": 2.97, "atom_that_it_replaces": 2.09, "nearest_neighbours": [{"element": "O", "count": 6, "mean_charge": -1.36, "in_the_perfect_crystal": -1.4}]}, "0": {"guest": 1.89, "atom_that_it_replaces": 2.09, "nearest_neighbours": [{"element": "O", "count": 4, "mean_charge": -1.36, "in_the_perfect_crystal": -1.37}]}, "−2": {"guest": 0.69, "atom_that_it_replaces": 2.09, "nearest_neighbours": [{"element": "O", "count": 3, "mean_charge": -1.37, "in_the_perfect_crystal": -1.39}]}}}, "second_code": {"method": "Our DFT code repeated the stable states in r²SCAN as single points on VASP's structures and spins, with its own PAW files and its own energies of the elements. It then searched each for a lower electronic state, with the spin free and the atoms held. The structures, the band edges, any change in a larger supercell and any hydrogen-like estimate are taken from the first calculation, so those aren't checked.", "levels_above_valence_band": {"(+2/0)": {"VASP_eV": 2.38, "dft_eV": 2.39, "difference_as_percent_of_the_gap": 0.2}, "(0/−2)": {"VASP_eV": 4.05, "dft_eV": 4.04, "difference_as_percent_of_the_gap": -0.1}}, "formation_energy_from_the_elements_in_mid_gap": {"VASP_eV": 5.95, "dft_eV": 5.94, "difference_as_percent": -0.2}, "search_by_charge": {"+2": "It found no state more than 0.05 eV lower.", "0": "It found no state more than 0.05 eV lower.", "−2": "It found no state more than 0.05 eV lower."}}, "g0w0": {"method": "Our DFT code ran G₀W₀ from r²SCAN, without spin–orbit coupling, on the host's own cell, with a k-mesh of 5×5×4, and on the defect's closed shells, with the supercell's 60 sites and one k-point. A closed shell's quasiparticle gives the level with the atoms held, and our own code corrects that for the cell's size, taking its charge as a point. VASP's energy of the relaxation that follows is added where an electron leaves, and subtracted where one arrives. A level that takes several electrons at once is the mean of its steps. These levels weren't converged in the cell's size or checked against measurements, and a d or f level can depend strongly on the functional from which G₀W₀ starts.", "host's_gap_eV": 5.56, "levels": {"(+2/0)": {"r²SCAN's_level_as_percent_of_HSE06's_gap": 45, "G₀W₀'s_level_above_its_valence_band_eV": 2.46, "as_percent_of_its_gap": 44, "steps": [{"from_charge": 2, "to_charge": 1, "G₀W₀'s_level_with_the_atoms_held_eV": 4.94, "r²SCAN's_relaxation_energy_eV": 1.73, "change_in_a_larger_supercell_eV": -0.02}, {"from_charge": 0, "to_charge": 1, "G₀W₀'s_level_with_the_atoms_held_eV": 0.79, "r²SCAN's_relaxation_energy_eV": 0.92, "change_in_a_larger_supercell_eV": 0.03}]}}}}, "HSE06": {"method": {"name": "HSE06 supercell at one k-point, with the atoms relaxed from where r²SCAN left them after a search in PBEsol, and from the structures that were supplied afterwards, and corrected for its size, with r²SCAN's changes of energy in a larger supercell of 120 atoms", "program": "Our DFT code, after the semilocal runs in VASP 6.6.1, with our own scripts for the search, the relaxations and the size correction", "known_error": "As it's run here, against 18 measured levels of s and p elements on a site (13 in Si or Ge), this method was 0.08 eV off on average, or 9% of the gap (36% at worst), and mostly too high, where guessing mid-gap is 32% off. That passed our mark. The tests of the method as it's run here weren't blind: the calculation, and our rules for which values count, were refined after results on those cases had been seen, though nothing was fitted to them."}, "values": {"host_band_gap_eV": 5.23, "stable_charges": [2, 0, -2], "further_charges_may_be_stable": true, "transition_levels": [{"charges": "+2/0", "above_valence_band_eV": 2.44, "below_conduction_band_eV": 2.8}, {"charges": "0/-2", "above_valence_band_eV": 3.95, "below_conduction_band_eV": 1.28}]}}, "DD-RSH-CAM": {"method": {"name": "DD-RSH-CAM supercell at one k-point, with the atoms relaxed from where r²SCAN left them after a search in PBEsol, and from the structures that were supplied afterwards, and corrected for its size, with r²SCAN's changes of energy in a larger supercell of 120 atoms", "program": "Our DFT code, after the semilocal runs in VASP 6.6.1, with our own scripts for the search, the relaxations and the size correction", "known_error": "As it's run here, against 16 measured levels of s and p elements on a site (13 in Si or Ge), this method was 0.10 eV off on average, or 10% of the gap (42% at worst), and mostly too high, where guessing mid-gap is 31% off. That passed our mark. It gave no value for 2 more. The tests of the method as it's run here weren't blind: the calculation, and our rules for which values count, were refined after results on those cases had been seen, though nothing was fitted to them."}, "values": {"host_band_gap_eV": 6.23, "stable_charges": [2, 0, -2], "further_charges_may_be_stable": true, "transition_levels": [{"charges": "+2/0", "above_valence_band_eV": 3.26, "below_conduction_band_eV": 2.97}, {"charges": "0/-2", "above_valence_band_eV": 4.59, "below_conduction_band_eV": 1.64}]}}}, "agreement": "The functionals r²SCAN, HSE06 and DD-RSH-CAM agree that this defect can turn positive (a donor level) or negative (an acceptor level), and that it is stable at a charge of +2, 0 and −2. A level counts here however deep it is, and needn't dope the crystal. Further charges may be stable in each. Of the levels that can be compared, (+2/0) differs most: r²SCAN, HSE06 and DD-RSH-CAM put it 45%, 47% and 52% of the way up their gaps, and differ by 7% of the gap. These results aren't independent: they share the structures that were supplied, the hybrids otherwise start from r²SCAN's structures and spins, or from each other's, and try no other charge, and r²SCAN takes HSE06's band edges.", "formation_energy_from_the_elements_in_mid_gap": {"about": "The guest comes from its element at 0 K, and any atom that it replaces returns to its own, so no compound limits their chemical potentials. The Fermi level is in the middle of HSE06's gap, and each method has its own lowest charge there. The elements have r²SCAN's structures and magnetic orders in each method, but for weak moments and moves worth under 0.05 eV, and any change that r²SCAN found in a larger supercell is added in each. Unless it's noted otherwise, the r²SCAN and rev-vdW-DF2 values are VASP's, shifted by our DFT code's difference from it on single points in r²SCAN. The HSE06 value comes from the same code and supercells as its levels, with no dispersion forces. The rev-vdW-DF2 value comes from single points in VASP on r²SCAN's structures and spins, at each charge within 0.5 eV of the lowest in r²SCAN. HSE06's and rev-vdW-DF2's formation energies haven't been checked against measurements. HSE06's value rests on elemental La, and a hybrid is poorly suited to a metal with partly filled d bands.", "r²SCAN": {"program": "VASP, shifted towards our DFT code", "charge": 0, "energy_eV": 5.94}, "HSE06": {"program": "our DFT code", "charge": 0, "energy_eV": 5.92, "by_charge_with_fermi_level_at_valence_band_top_eV": {"+2": 1.05, "0": 5.92, "−2": 13.83}}, "rev-vdW-DF2": {"program": "VASP, shifted towards our DFT code", "charge": 0, "energy_eV": 5.59}, "agreement": {"on_the_sign": "they agree", "spread_eV": 0.35, "spread_as_percent_of_the_mean_size": 6}}, "explaining_quantities": {"about": "These are for the first supercell, and the charges that came out stable, except those whose energy is only an estimate. Each functional relaxes from the last one's structure, and stops once it's predicted to gain under 8 meV more (16 in r²SCAN, after its first step), so distances may be a few hundredths of an Å off its own minimum, or still the last one's. One k-point can split bonds that should be equal, by as much as 6% for a soft centre in a narrow gap, and so a splitting of that size doesn't show a real distortion. A guest's move off its site may be false too. Orbitals are Kohn–Sham ones at the supercell's one k-point, which misses the band edges, and count from that functional's own valence-band top with no correction for the cell's charge, so they aren't transition levels. The nearest atoms needn't all be bonded.", "host_band_edges_on_r²SCAN's_structure_with_the_mean_potentials_aligned": {"r²SCAN": {"valence_band_top_eV": 0.0, "conduction_band_bottom_eV": 4.24}, "HSE06": {"valence_band_top_eV": -0.69, "conduction_band_bottom_eV": 4.59}}, "host_static_permittivity_in_r²SCAN_principal_values": [26.0, 26.0, 26.7], "r²SCAN": {"moments_and_shares": "within VASP's atomic spheres", "nearest_atoms_of_the_replaced_atom_Å": {"O": [2.36, 2.36, 2.36, 2.45, 2.73, 2.73, 2.73]}, "by_charge": {"+2": {"nearest_atoms_Å": {"O": [2.01, 2.02, 2.02, 2.07, 2.07, 2.07], "La": [3.65]}, "guest_off_its_site_Å": 0.23, "largest_move_of_a_host_atom_Å": 1.11, "the_cell's_moment_μB": 0, "highest_filled_orbital": {"eV": 0.04, "percent_on_the_guest": 0}, "lowest_empty_orbital": {"eV": 3.8, "percent_on_the_guest": 24}}, "0": {"nearest_atoms_Å": {"O": [2.06, 2.13, 2.14, 2.14, 3.15, 3.15, 3.15]}, "guest_off_its_site_Å": 0.2, "largest_move_of_a_host_atom_Å": 0.34, "the_cell's_moment_μB": 0, "highest_filled_orbital": {"eV": 0.76, "percent_on_the_guest": 25}, "lowest_empty_orbital": {"eV": 4.32, "percent_on_the_guest": 3}}, "-2": {"nearest_atoms_Å": {"O": [2.15, 2.17, 2.28, 3.26], "La": [3.35, 3.44, 3.49]}, "guest_off_its_site_Å": 0.8, "largest_move_of_a_host_atom_Å": 1.13, "the_cell's_moment_μB": 0, "highest_filled_orbital": {"eV": 2.01, "percent_on_the_guest": 43}, "lowest_empty_orbital": {"eV": 4.0, "percent_on_the_guest": 16}}}}, "HSE06": {"moments_and_shares": "Hirshfeld's and Voronoi's, in our DFT code", "nearest_atoms_of_the_replaced_atom_Å": {"O": [2.36, 2.36, 2.36, 2.44, 2.73, 2.73, 2.73]}, "by_charge": {"+2": {"nearest_atoms_Å": {"O": [2.02, 2.02, 2.02, 2.06, 2.06, 2.07], "La": [3.63]}, "guest_off_its_site_Å": 0.24, "largest_move_of_a_host_atom_Å": 1.11, "the_cell's_moment_μB": 0, "highest_filled_orbital": {"eV": 0.02, "percent_on_the_guest": 0}, "lowest_empty_orbital": {"eV": 4.86, "percent_on_the_guest": 15}}, "0": {"nearest_atoms_Å": {"O": [2.04, 2.13, 2.13, 2.13, 3.16, 3.17, 3.17]}, "guest_off_its_site_Å": 0.21, "largest_move_of_a_host_atom_Å": 0.35, "the_cell's_moment_μB": 0, "highest_filled_orbital": {"eV": 1.0, "percent_on_the_guest": 29}, "lowest_empty_orbital": {"eV": 5.38, "percent_on_the_guest": 2}}, "-2": {"nearest_atoms_Å": {"O": [2.13, 2.17, 2.29, 3.3], "La": [3.33, 3.42, 3.49]}, "guest_off_its_site_Å": 0.82, "largest_move_of_a_host_atom_Å": 1.16, "the_cell's_moment_μB": 0, "highest_filled_orbital": {"eV": 2.31, "percent_on_the_guest": 49}, "lowest_empty_orbital": {"eV": 4.99, "percent_on_the_guest": 20}}}}, "DD-RSH-CAM": {"moments_and_shares": "Hirshfeld's and Voronoi's, in our DFT code", "nearest_atoms_of_the_replaced_atom_Å": {"O": [2.36, 2.36, 2.36, 2.44, 2.73, 2.73, 2.73]}, "by_charge": {"+2": {"nearest_atoms_Å": {"O": [2.01, 2.01, 2.01, 2.04, 2.04, 2.04], "La": [3.64]}, "guest_off_its_site_Å": 0.25, "largest_move_of_a_host_atom_Å": 1.14, "the_cell's_moment_μB": 0, "highest_filled_orbital": {"eV": 0.0, "percent_on_the_guest": 0}, "lowest_empty_orbital": {"eV": 6.06, "percent_on_the_guest": 11}}, "0": {"nearest_atoms_Å": {"O": [2.01, 2.11, 2.11, 2.11, 3.21, 3.21, 3.21]}, "guest_off_its_site_Å": 0.23, "largest_move_of_a_host_atom_Å": 0.39, "the_cell's_moment_μB": 0, "highest_filled_orbital": {"eV": 1.27, "percent_on_the_guest": 33}, "lowest_empty_orbital": {"eV": 6.42, "percent_on_the_guest": 2}}, "-2": {"nearest_atoms_Å": {"O": [2.09, 2.16, 2.29, 3.37], "La": [3.31, 3.41, 3.49]}, "guest_off_its_site_Å": 0.84, "largest_move_of_a_host_atom_Å": 1.18, "the_cell's_moment_μB": 0, "highest_filled_orbital": {"eV": 2.61, "percent_on_the_guest": 51}, "lowest_empty_orbital": {"eV": 6.01, "percent_on_the_guest": 18}}}}}, "structure": {"host": {"relaxed_in": "r²SCAN", "relaxed_by": "our DFT code", "cell": {"a": 3.935, "c": 6.127}, "sites": [["La", "2d", "1/3", "2/3", 0.2462], ["O", "1a", 0, 0, 0], ["O", "2d", "1/3", "2/3", 0.6461]], "starting_structure": "a calculated one from the Materials Project"}, "defect_in_r²SCAN": {"supercell_vectors_Å": [[7.871, 0.0, -6.127], [-3.935, 6.816, -6.127], [3.935, 6.816, 6.127]], "the_16_nearest_atoms_from_the_guest_by_charge_Å": {"+2": [["O", 0.04, 1.73, 1.03], ["O", 1.48, -0.89, 1.03], ["O", -1.52, -0.83, 1.03], ["O", -0.02, -1.71, -1.16], ["O", 1.5, 0.84, -1.16], ["O", -1.48, 0.88, -1.16], ["La", -0.01, 2.22, -2.9], ["La", -1.93, -1.12, -2.9], ["La", 1.93, -1.1, -2.9], ["O", 0.0, 0.0, -3.7], ["O", 0.0, 0.0, 3.79], ["La", 1.9, 3.36, 0.23], ["La", 1.96, -3.32, 0.23], ["La", 3.85, -0.06, 0.27], ["La", -3.86, -0.03, 0.23], ["La", -1.87, 3.37, 0.27]], "0": [["O", 0.0, 0.0, 2.06], ["O", -1.82, -1.04, 0.4], ["O", 1.81, -1.06, 0.4], ["O", 0.01, 2.1, 0.4], ["O", 2.27, 1.24, -1.79], ["O", -2.22, 1.35, -1.78], ["O", -0.06, -2.59, -1.79], ["La", -1.97, -1.12, 2.93], ["La", 0.02, 2.27, 2.93], ["La", 1.96, -1.15, 2.93], ["O", 0.0, 0.0, -3.86], ["La", -0.04, 2.26, -3.18], ["La", 1.98, -1.09, -3.18], ["La", -1.94, -1.17, -3.18], ["La", -1.96, 3.38, -0.21], ["La", 3.91, 0.0, -0.21]], "-2": [["O", 1.52, 0.61, -1.4], ["O", -0.65, 2.02, -0.46], ["O", 1.45, -1.68, 0.5], ["O", -2.68, -1.66, 0.79], ["La", 1.43, 3.03, -0.01], ["La", 3.41, -0.39, -0.04], ["La", -0.68, 1.79, -2.92], ["O", -3.04, 0.63, -1.62], ["O", -0.66, -0.55, 3.4], ["O", -0.62, -3.08, -1.66], ["La", 1.29, -1.66, -2.92], ["La", 1.44, -1.53, 2.98], ["O", -0.63, -0.47, -3.64], ["La", -0.56, 1.77, 3.24], ["O", 3.34, 1.92, 0.65], ["O", 1.21, 2.98, 2.36]]}}}, "notes": {"on all the methods": ["Charges from +2 to −2 were calculated, in a supercell of 60 atoms whose images lie 10.0 Å apart. There, at one mean-value k-point, away from Γ, VASP relaxed 40 defect structures with PBEsol, and then, with r²SCAN, the best at each charge that the defect held. A relaxation stops, often at its first step in the second functional, once it is predicted to gain under 4 meV more in the first or 8 meV in the second (16 after its first step), and that gain is counted. One that runs out of steps may have up to 50 meV left. The size correction (after Kumagai and Oba) uses a static permittivity of 26 to 27 by axis. Of the structures in PBEsol, 24 began from random distortions, at charges of +2 and 0. Where PBEsol left other forms near the best there, the lowest few were relaxed in r²SCAN too. Last, four in PBEsol began from the best structure of a nearby charge. That stage found no clearly lower state that is counted. After all that, two more structures were supplied, since other runs of ours suggested a lower state or a further stable charge. At −1 and −2 there were two from a separate search of ours for the same defect, in r²SCAN and HSE06, whose moves of the atoms were copied from a wider supercell. Each was relaxed in r²SCAN in the first supercell and, if it was sound there, in the larger one, which decides. At −1 and −2 it gave the only state that the defect holds by itself in r²SCAN. This study's search in PBEsol hadn't reached −1 and −2. No such find was supplied at other charges, whose changes in the larger supercell stay as they were.", "Only the nearest neighbours are listed, so longer bonds may be left out.", "Every value leaves out spin–orbit coupling, which in r²SCAN hardly changes the host's gap.", "The host was relaxed with its symmetry kept. On a coarser k-mesh that both codes took, VASP's gap with the supercell's PAW files differs from our DFT code's in HSE06 by +0.012 eV (+0.2%), and in DD-RSH-CAM by +0.013 eV (+0.2%).", "DD-RSH-CAM's share of exact exchange comes from the electronic permittivity in r²SCAN, and wasn't made self-consistent. Fitted to the screening in the random-phase approximation on r²SCAN's bands, its inverse range is 1.44 Å⁻¹.", "The search can still miss a lower structure. In 91 settled defects of a random sample, twelve further random starting structures at each charge that they held lowered the least energy at some Fermi level by over 0.1 eV in 11, in r²SCAN's first supercell. The median of those falls was 0.4 eV (17% of the gap), and the largest 1.9 eV. Counting unstable charges too, 27 of 424 states fell by over 0.1 eV. This record's values include no such further random structures.", "To scale any error here, 0.1 eV is 1.9% of this crystal's gap in HSE06. The tests and other runs of ours that the methods' notes cite mostly used earlier builds of the programs."], "on r²SCAN": ["Aligned by the mean electrostatic potential, HSE06's valence-band top lies 0.69 eV below r²SCAN's, and its conduction-band bottom 0.35 eV above r²SCAN's, whose gap is 4.24 eV with the supercell's settings. Unless it is said below, a deep level stays put while those edges move, so its depth changes by that edge's shift.", "With r²SCAN, VASP also relaxed the states that are stable or nearly so in a larger supercell, of 120 atoms whose images lie 13.6 Å apart, and corrected them likewise. That changed their energies by −0.01 eV at +2, −0.03 eV at +1, 0.00 eV at 0, +0.01 eV at −1 and +0.07 eV at −2. The results include those changes, while the structures are the first cell's. Any other charge takes the change of the nearest one that was repeated. Counting from the valence-band top, the first cell alone gave (+2/0) at 2.38 eV; (0/−2) at 4.01 eV.", "The level (+2/0) takes more than one electron at once (negative U), and there the charge +1 lies 0.56 eV higher. The level (0/−2) takes more than one electron at once (negative U), and there the charge −1 lies 0.52 eV higher.", "At a charge of +2, it has 6 O at 2.01 to 2.07 Å, where La had 7 O at 2.37 to 2.73 Å (of which 1 O is now 3.79 Å away), and one O atom has moved 1.1 Å away from the defect's site. At a charge of 0, it has 4 O at 2.06 to 2.14 Å, where La had 7 O at 2.37 to 2.73 Å (of which 3 O are now 3.15 Å away). At a charge of −2, it has 3 O at 2.15 to 2.28 Å, where La had 7 O at 2.37 to 2.73 Å (of which 4 O are now 3.26 to 3.56 Å away), and lies 0.8 Å off the site, and 2 O atoms have moved 1.0 to 1.1 Å off their sites.", "Much of the conduction-band bottom lies on La, whose 4f levels r²SCAN misplaces, so the defect's levels are less sure than usual. The study stops at a charge of −2, though the defect may have room for more electrons. So a level may be missing, and the formation energy too high where the Fermi level is high.", "O₂ is taken as no richer than at 1000 K and 1 bar, and all else is at 0 K. With the Fermi level less than 1.86 eV above the valence-band top, or less than 0.72 eV below the conduction-band bottom, its energy is below zero, so it would form until it had pushed the Fermi level back.", "HSE06 often makes so wide a gap too narrow, by a few tenths of an eV or, in the widest, by over 2 eV, so levels may lie further from one edge or both than is given, and one just inside the true gap may be missed. The edges' error also passes into the formation energies of charged states, and of those with a shallow or localised carrier.", "The chemical potentials rest on energies at 0 K in r²SCAN, by our DFT code, of the elements, the host and any competing phases, each relaxed within its symmetry and searched for lower magnetic states in small cells. Those phases were picked from lists of known and predicted crystals by earlier calculations and learned potentials' estimates, so one may have been missed. Unmeasured cells that seem to be only the host with a little of the guest weren't counted."], "on HSE06": ["Our DFT code then relaxed the perfect cell and five of the defect's structures in HSE06, on the same lattice. The perfect cell's atoms moved by up to 0.01 Å, which gained 0.01 eV, and the defect's structures were given the same moves beforehand. The valence-band top and the gap of 5.23 eV are HSE06's by our DFT code for the crystal's own cell, whose atoms were relaxed likewise, but on a k-mesh and with its symmetry kept. That narrowed the gap by 0.05 eV.", "At each structure's end our DFT code searched for a lower electronic state, with the net spin free. The atoms were held in that search, so it can miss a state that is lower only once they have moved. For the states that count it found none more than 0.03 eV lower.", "Last, this hybrid relaxed the defect straight from each supplied structure. At −1 and −2 that gave the state that counts, whose gain on relaxing is from there.", "With r²SCAN, VASP also relaxed the states that are stable or nearly so in a larger supercell, of 120 atoms whose images lie 13.6 Å apart, and corrected them likewise. That changed their energies by −0.01 eV at +2, −0.03 eV at +1, 0.00 eV at 0, +0.01 eV at −1 and +0.07 eV at −2. HSE06 wasn't run in that cell, and its energies at those charges are given the same changes. Any other charge takes the change of the nearest one that was repeated.", "As the Fermi level rises through the gap, the defect's charge goes from +2 to 0, then −2. (+2/0) lies 2.44 eV above the valence-band top and 2.80 eV below the conduction-band bottom. It takes more than one electron at once (negative U), and there the charge +1 lies 0.65 eV higher. (0/−2) lies 3.95 eV above the valence-band top and 1.28 eV below the conduction-band bottom. It takes more than one electron at once (negative U), and there the charge −1 lies 0.61 eV higher.", "Counting from the valence-band top, the study from r²SCAN's energies, in HSE06's gap of 5.28 eV on r²SCAN's structure, has (+2/0) at 2.38 eV; (0/−2) at 4.05 eV.", "At a charge of +2, it has 6 O at 2.02 to 2.07 Å, where La had 7 O at 2.36 to 2.73 Å (of which 1 O is now 3.80 Å away), and one O atom has moved 1.1 Å away from the defect's site. At a charge of 0, it has 4 O at 2.04 to 2.13 Å, where La had 7 O at 2.36 to 2.73 Å (of which 3 O are now 3.17 Å away). At a charge of −2, it has 3 O at 2.13 to 2.29 Å, where La had 7 O at 2.36 to 2.73 Å (of which 4 O are now 3.30 to 3.57 Å away), and lies 0.8 Å off the site, and 2 O atoms have moved 1.0 to 1.2 Å off their sites.", "The defect's own relaxation in HSE06 gained 0.02 eV at +2, 0.04 eV at +1, 0.02 eV at 0, 0.24 eV at −1 and 0.94 eV at −2.", "Much of the conduction-band bottom lies on La, whose 4f levels r²SCAN misplaces, so the defect's levels are less sure than usual. The study stops at a charge of −2, though the defect may have room for more electrons. So a level may be missing where the Fermi level is high.", "HSE06 often makes so wide a gap too narrow, by a few tenths of an eV or, in the widest, by over 2 eV, so levels may lie further from one edge or both than is given, and one just inside the true gap may be missed."], "on DD-RSH-CAM": ["Our DFT code then relaxed the perfect cell and five of the defect's structures in DD-RSH-CAM, on the same lattice. The perfect cell's atoms moved by up to 0.01 Å, which gained 0.03 eV, and the defect's structures were given the same moves beforehand. The valence-band top and the gap of 6.23 eV are DD-RSH-CAM's by our DFT code for the crystal's own cell, whose atoms were relaxed likewise, but on a k-mesh and with its symmetry kept. That narrowed the gap by 0.07 eV. DD-RSH-CAM's share of exact exchange falls from 100% at short range to 22% at long range, which is the inverse of the crystal's electronic permittivity, and is half way between at 0.3 Å.", "At each structure's end our DFT code searched for a lower electronic state, with the net spin free. The atoms were held in that search, so it can miss a state that is lower only once they have moved. For the states that count it found none more than 0.03 eV lower.", "Last, this hybrid relaxed the defect straight from each supplied structure. At −1 and −2 that gave the state that counts, whose gain on relaxing is from there.", "With r²SCAN, VASP also relaxed the states that are stable or nearly so in a larger supercell, of 120 atoms whose images lie 13.6 Å apart, and corrected them likewise. That changed their energies by −0.01 eV at +2, −0.03 eV at +1, 0.00 eV at 0, +0.01 eV at −1 and +0.07 eV at −2. DD-RSH-CAM wasn't run in that cell, and its energies at those charges are given the same changes. Any other charge takes the change of the nearest one that was repeated.", "As the Fermi level rises through the gap, the defect's charge goes from +2 to 0, then −2. (+2/0) lies 3.26 eV above the valence-band top and 2.97 eV below the conduction-band bottom. It takes more than one electron at once (negative U), and there the charge +1 lies 0.67 eV higher. (0/−2) lies 4.59 eV above the valence-band top and 1.64 eV below the conduction-band bottom. It takes more than one electron at once (negative U), and there the charge −1 lies 0.68 eV higher.", "Counting from the valence-band top, the study from r²SCAN's energies, in HSE06's gap of 5.3 eV, has (+2/0) at 2.38 eV; (0/−2) at 4.05 eV. That puts (+2/0) 2.90 eV and (0/−2) 1.24 eV below HSE06's conduction-band bottom.", "At a charge of +2, it has 6 O at 2.01 to 2.04 Å, where La had 7 O at 2.36 to 2.73 Å (of which 1 O is now 3.82 Å away), and one O atom has moved 1.1 Å away from the defect's site. At a charge of 0, it has 4 O at 2.01 to 2.11 Å, where La had 7 O at 2.36 to 2.73 Å (of which 3 O are now 3.21 Å away). At a charge of −2, it has 3 O at 2.09 to 2.29 Å, where La had 7 O at 2.36 to 2.73 Å (of which 4 O are now 3.37 to 3.59 Å away), and lies 0.8 Å off the site, and 2 O atoms have moved 1.0 to 1.2 Å off their sites.", "The defect's own relaxation in DD-RSH-CAM gained 0.07 eV at +2, 0.10 eV at +1, 0.06 eV at 0, 0.25 eV at −1 and 0.99 eV at −2.", "Much of the conduction-band bottom lies on La, whose 4f levels r²SCAN misplaces, so the defect's levels are less sure than usual. The study stops at a charge of −2, though the defect may have room for more electrons. So a level may be missing where the Fermi level is high.", "In our tests on oxides of Zn, Cd or main-group metals, DD-RSH-CAM's gap was usually wider than the measured one, in nine of them by 0.7 eV on average. So this gap may be too wide, and levels may lie nearer one edge or both than is given."]}, "run_times": ["HSE06 single point, with a search for lower states, in our DFT code (60 atoms): 315 s on 8 vCPUs (AMD EPYC).", "HSE06 relaxation, with a search for lower states, in our DFT code, 4 runs (60 atoms): 194 to 1,831 s each on 8 vCPUs (AMD EPYC, Intel Xeon).", "HSE06 band edges of the host in our DFT code (5 atoms): 12 s on 16 vCPUs (AMD EPYC).", "HSE06 relaxation of the host's own cell in our DFT code (5 atoms): 23 s on 8 vCPUs (AMD EPYC).", "HSE06 band edges of the host in our DFT code (5 atoms): 26 s on 8 vCPUs (AMD EPYC).", "HSE06 relaxation, with a search for lower states, in our DFT code, 3 runs (60 atoms): 17 to 22 s each on one H200.", "DD-RSH-CAM single point, with a search for lower states, in our DFT code (60 atoms): 382 s on 8 vCPUs (AMD EPYC).", "DD-RSH-CAM relaxation, with a search for lower states, in our DFT code, 4 runs (60 atoms): 399 to 3,817 s each on 8 vCPUs (AMD EPYC, Intel Xeon).", "DD-RSH-CAM band edges of the host in our DFT code (5 atoms): 14 s on 16 vCPUs (AMD EPYC).", "DD-RSH-CAM relaxation of the host's own cell in our DFT code (5 atoms): 40 s on 8 vCPUs (Intel Xeon).", "DD-RSH-CAM band edges of the host in our DFT code (5 atoms): 98 s on 8 vCPUs (Intel Xeon).", "DD-RSH-CAM relaxation, with a search for lower states, in our DFT code, 3 runs (60 atoms): 28 to 39 s each on one H200.", "HSE06 single point of a reference in our DFT code, 2 runs (2 to 4 atoms): 36 to 67 s each on 8 vCPUs (AMD EPYC).", "r²SCAN single point, with a search for lower states, in our DFT code, 4 runs (60 atoms): 41 to 46 s each on 8 vCPUs (AMD EPYC).", "r²SCAN single point of a reference in our DFT code, 2 runs (2 to 4 atoms): 5 s each on 8 vCPUs (AMD EPYC).", "G₀W₀ of the host in our DFT code (5 atoms): 14 s on 16 vCPUs (AMD EPYC).", "G₀W₀ of a doped supercell in our DFT code, 2 runs (60 atoms): 191 to 225 s each on 16 vCPUs (AMD EPYC)."]}